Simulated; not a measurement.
{"material": "amorphous Ge₃₂As₂₄Te₄₄", "family": "selector and phase-change alloys", "design": {"base": "Te", "second": "As", "second_percent": 24, "third": "Ge", "third_percent": 32, "fourth": null, "fourth_percent": 0}, "nominal_atomic_percent": {"As": 24.0, "Ge": 32.0, "Te": 44.0}, "method": "One cell of this glass, which learned potentials quenched from the melt and DFT then relaxed. One cell's values scatter about the glass's. The melts were cooled under a load, which was chosen to bring six trial glasses near their measured densities. So fast a quench leaves more disorder than a real glass has, and the composition may really crystallise or unmix. VASP then calculated the cells in r²SCAN+rVV10 at one k-point, without spin. A learned potential proposes how the ions follow a strain or a field, and directions in which it slides are pinned. That can leave one cell's modulus a fifth too high. The moduli are Voigt's averages, an upper bound. Neighbours are counted within 0.4 Å of the sum of their covalent radii but not across four-membered rings, and their means are over the atoms. The mean bond length averages each kind of bond's median. The formation energy is from the elements' crystals and molecules, with no correction. The electrons' responses are plain r²SCAN's. The spectrum is of independent electrons on a finer mesh, with the empty bands raised by HSE06's shift. Tauc's line is fitted where α is 100,000 to 400,000 per cm. The index is at 1550 nm, from that spectrum alone. The index leaves out the defects' absorption, below the Tauc gap or under 0.25 eV in r²SCAN. A nearly gapless cell's index can be a fifth from the others'.", "check_against_measurements": {"summary": "Against measurements on chalcogenide films and glasses, this method's mean error, and its root-mean-square error in a change, were: density 3% low and 4% (32 cases, and 1 with no value); Young's modulus 14% low and 20% (32 cases); index 7% high and 11% (18 cases); dielectric constant κ 4% high and 24% (8 cases, and 2 with no value); Tauc gap 22% low and 29% (27 cases). Over amorphous materials of all sorts, they were 1% high and 2% for 50 bond lengths, and 1% high and 13% for 53 coordination numbers. Between like materials the Tauc gap did no better than predicting no change. There were too few cases to judge dielectric constant κ. No formation energy or thermal conductivity was compared.", "properties": {"density": {"bar": "met", "least_change_taken_as_resolved": "10%"}, "Young's modulus": {"bar": "missed, with an error in a change of 20%, against a bar of 13% and 44% for predicting no change", "least_change_taken_as_resolved": "22%"}, "refractive index": {"bar": "missed, with an error in a change of 11%, against a bar of 3.5% and 22% for predicting no change", "least_change_taken_as_resolved": "13%"}, "mean bond length": {"bar": "missed, with an error in a change of 2.7% among films, against a bar of 2% and 22% for predicting no change", "least_change_taken_as_resolved": "4%"}, "mean coordination number": {"bar": "missed, with an error in a change of 13% (15% among films), against a bar of 10% and 69% for predicting no change", "least_change_taken_as_resolved": "17%"}}, "failed": {"Tauc gap, between like materials": "an error in a change of 29%, against a bar of 9% and 24% for predicting no change"}}, "atoms_in_the_cell": {"As": 24, "Ge": 32, "Te": 44}, "density_g_per_cm3": 5.377, "youngs_modulus_gpa": 27.093, "mean_coordination": 2.9, "mean_bond_length_angstrom": 2.617, "formation_energy_ev_per_atom": 0.072, "bulk_modulus_gpa": 20.34, "shear_modulus_gpa": 10.6, "failures": [], "structure_from_the_learned_potential": {"cubic_cell_side_angstrom": 14.46, "positions_angstrom": {"As": [[5.938, 13.488, 3.63], [7.273, 13.446, 6.955], [14.127, 14.273, 6.828], [13.38, 9.807, 6.851], [4.958, 5.026, 6.839], [12.749, 8.77, 13.003], [7.283, 6.992, 11.936], [6.81, 11.815, 5.187], [11.858, 4.997, 9.949], [6.23, 7.004, 5.846], [2.267, 2.988, 1.69], [5.287, 6.186, 3.713], [7.8, 4.153, 9.671], [10.839, 7.182, 12.993], [4.786, 11.943, 2.07], [0.592, 13.134, 4.799], [9.313, 8.291, 11.28], [1.254, 13.083, 8.337], [0.191, 5.06, 14.051], [5.504, 12.565, 8.42], [3.407, 5.11, 4.884], [6.339, 6.767, 9.655], [8.334, 4.757, 11.979], [4.637, 8.906, 6.137]], "Ge": [[9.531, 8.498, 0.137], [9.444, 4.936, 1.795], [1.275, 11.441, 12.309], [9.148, 12.268, 8.292], [11.932, 0.775, 9.283], [14.21, 3.006, 4.757], [2.161, 1.175, 10.053], [14.152, 11.197, 8.769], [1.122, 1.797, 6.399], [0.918, 8.802, 5.756], [5.469, 11.255, 12.358], [2.277, 7.902, 13.18], [13.359, 12.348, 12.705], [9.115, 11.348, 4.398], [3.426, 0.029, 13.839], [10.756, 8.686, 2.309], [0.016, 8.343, 2.403], [8.222, 1.595, 9.882], [12.803, 3.13, 8.518], [7.973, 14.126, 2.338], [0.037, 7.542, 14.36], [3.676, 2.912, 3.736], [10.486, 2.312, 1.647], [13.133, 11.471, 5.032], [13.875, 7.814, 11.037], [7.57, 3.073, 4.258], [4.238, 8.026, 2.459], [13.522, 1.477, 14.114], [4.54, 3.497, 11.085], [0.675, 1.135, 1.529], [5.86, 10.125, 7.979], [9.807, 14.062, 13.028]], "Te": [[6.303, 3.442, 12.976], [14.117, 0.352, 11.866], [9.808, 1.421, 7.756], [5.086, 9.113, 10.219], [8.639, 10.313, 12.935], [12.342, 3.792, 13.8], [1.567, 13.237, 1.045], [4.729, 1.747, 9.222], [7.724, 6.766, 0.797], [2.414, 2.671, 12.305], [11.704, 14.289, 0.547], [8.912, 5.231, 4.36], [10.467, 1.741, 11.463], [12.176, 3.917, 6.036], [1.298, 9.579, 10.288], [9.663, 5.558, 8.566], [12.805, 7.149, 8.763], [3.593, 6.436, 0.508], [1.089, 3.4, 8.47], [3.263, 13.004, 11.499], [0.563, 5.468, 11.469], [12.16, 11.628, 10.359], [13.319, 0.941, 3.426], [5.86, 2.678, 2.331], [3.294, 0.854, 5.333], [6.223, 9.718, 2.059], [10.911, 12.744, 5.749], [8.339, 1.283, 0.23], [5.838, 13.13, 14.45], [3.987, 5.953, 10.488], [7.082, 12.704, 10.531], [2.685, 10.301, 14.211], [9.587, 8.819, 4.643], [11.736, 6.286, 1.914], [9.385, 1.163, 4.048], [12.824, 10.475, 2.384], [13.67, 7.115, 4.623], [2.657, 7.697, 7.348], [2.198, 9.594, 3.395], [8.407, 9.666, 7.768], [9.295, 11.924, 1.851], [6.489, 2.89, 6.58], [0.612, 4.631, 2.844], [2.435, 11.808, 6.366]]}}, "structure_relaxed_by_dft": {"cubic_cell_side_angstrom": 14.433, "positions_angstrom": {"As": [[5.86, 13.557, 3.598], [7.282, 13.53, 6.985], [14.219, 14.319, 6.766], [13.522, 9.825, 6.861], [4.877, 5.029, 6.892], [12.588, 8.76, 12.887], [7.174, 6.875, 11.984], [6.789, 11.937, 5.192], [11.821, 4.971, 9.826], [6.307, 6.907, 5.964], [2.316, 3.092, 1.637], [5.338, 6.177, 3.788], [7.761, 4.139, 9.777], [10.781, 7.064, 12.978], [4.769, 11.955, 2.027], [0.695, 13.079, 4.794], [9.234, 8.142, 11.274], [1.412, 13.176, 8.3], [0.033, 5.034, 13.998], [5.518, 12.564, 8.447], [3.382, 5.144, 4.885], [6.368, 6.523, 9.669], [8.251, 4.618, 12.136], [4.722, 8.838, 6.208]], "Ge": [[9.471, 8.431, 0.134], [9.476, 4.891, 1.803], [1.208, 11.384, 12.35], [9.165, 12.337, 8.304], [11.958, 0.675, 9.213], [14.18, 3.031, 4.653], [1.88, 1.286, 9.859], [14.232, 11.277, 8.786], [1.207, 1.885, 6.248], [1.02, 8.664, 5.82], [5.479, 11.15, 12.255], [2.311, 7.835, 13.162], [13.192, 12.261, 12.651], [9.095, 11.474, 4.364], [3.648, 0.16, 13.54], [10.685, 8.717, 2.337], [0.019, 8.306, 2.389], [8.133, 1.48, 9.793], [12.819, 3.065, 8.442], [7.809, 14.183, 2.157], [14.398, 7.533, 14.192], [3.704, 2.974, 3.7], [10.707, 2.275, 1.788], [13.149, 11.476, 5.069], [13.826, 7.795, 10.951], [7.584, 3.051, 4.351], [4.253, 8.047, 2.608], [13.427, 1.447, 14.04], [4.363, 3.432, 11.044], [0.737, 1.254, 1.396], [5.919, 10.125, 8.04], [9.768, 13.979, 13.134]], "Te": [[6.158, 3.161, 12.871], [13.989, 0.269, 11.805], [9.812, 1.496, 7.726], [5.108, 9.09, 10.288], [8.69, 10.263, 12.857], [12.18, 3.74, 13.673], [1.9, 13.458, 0.914], [4.483, 1.64, 9.185], [7.659, 6.723, 0.883], [2.155, 2.596, 12.22], [11.731, 14.185, 0.675], [8.962, 5.206, 4.385], [10.404, 1.545, 11.364], [12.079, 3.758, 5.953], [1.337, 9.569, 10.304], [9.576, 5.533, 8.544], [12.722, 7.149, 8.645], [3.443, 6.439, 0.736], [1.101, 3.557, 8.281], [3.21, 12.862, 11.397], [0.544, 5.448, 11.45], [12.107, 11.566, 10.241], [13.449, 0.843, 3.385], [5.916, 2.828, 2.335], [3.354, 0.856, 5.193], [6.208, 9.729, 2.096], [10.93, 12.805, 5.78], [8.527, 1.501, 0.235], [5.929, 13.098, 14.43], [3.947, 5.941, 10.551], [7.038, 12.755, 10.617], [2.579, 10.234, 14.274], [9.482, 8.915, 4.664], [11.723, 6.347, 1.973], [9.292, 1.064, 4.028], [12.81, 10.453, 2.47], [13.648, 7.11, 4.671], [2.783, 7.596, 7.452], [2.141, 9.63, 3.51], [8.487, 9.731, 7.794], [9.209, 11.968, 1.801], [6.412, 2.871, 6.65], [0.61, 4.696, 2.784], [2.58, 11.8, 6.376]]}}, "run_times": ["melt and quench on a learned NEP in LAMMPS, and an anneal on PET-MAD-S 1.6, 6 runs (100 atoms): 793 to 1,106 s each on 4 vCPUs (AMD EPYC, Intel Xeon).", "r²SCAN+rVV10 relaxation in VASP, 6 runs (100 atoms): 591 to 1,660 s each on 16 vCPUs (AMD EPYC, Intel Xeon).", "r²SCAN response to a field in VASP, 3 runs (100 atoms): 2,751 to 4,836 s each on 16 vCPUs (AMD EPYC).", "r²SCAN+rVV10 force constants in VASP, 3 runs (100 atoms): 465 to 776 s each on 16 vCPUs (AMD EPYC, Intel Xeon).", "r²SCAN+rVV10 elastic constants in VASP, 6 runs (100 atoms): 606 to 1,729 s each on 16 vCPUs (AMD EPYC, Intel Xeon).", "HSE06 levels in VASP, 4 runs (100 atoms): 174 to 189 s each on 16 vCPUs (AMD EPYC, Intel Xeon).", "r²SCAN optical spectrum in VASP, 4 runs (100 atoms): 424 to 620 s each on 16 vCPUs (AMD EPYC).", "r²SCAN response to a field in VASP, with no result: 94 s on 16 vCPUs (AMD EPYC)."]}